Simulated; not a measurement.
{"formula": "TlCuS2", "space_group": "I-42d", "property": "optical response and colour of a metal", "method": {"name": "r²SCAN", "program": "dft", "known_error": "In our tests on 21 metals, its reflectance near 633 nm missed the measured one by 4 percentage points in the median, but by 19 to 28 in copper, TiN and AuAl₂, and in an earlier test by 38 in VN."}, "notes": ["The spectrum is that of independent particles, without local fields or spin–orbit coupling. The free electrons' damping isn't calculated, but taken as 0.1 eV. The transitions between bands are smeared by 0.1 eV, and their lifetimes, which would smooth peaks and dips, are left out.", "A reflectance is a flat surface's at normal incidence, and the colour is that of its mirror reflection in daylight. They and ε are means over polarisations. The film is free-standing and has that mean ε, and the sunlight is AM1.5G. The sphere is far smaller than the wavelength, and a value for a range is a mean over photon energy.", "r²SCAN puts the filled d bands of Cu too high, so any transitions from them begin too low, in a true metal by some tenths of an eV.", "The remaining notes are on the crystal's structure and ground state.", "r²SCAN puts Cu's and Ag's filled d levels too high, so such a compound's gap is typically 0.6 to 1.1 eV too narrow, and can close."], "caution": "Some of these results are doubtful; see the notes after them.", "values": {"unscreened_plasma_energy_of_free_electrons_eV": null, "polarisation_of_plasmon_and_onset": "none, as they are those of the mean ε", "lowest_plasmon_eV": null, "interband_onset_eV": null, "reflectance_percent": {"450 nm": 22, "550 nm": 30, "633 nm": 34, "650 nm": 34}, "permittivity_at_633_nm": {"ε1": 3.4, "ε2": 8.4}, "interband_ε2": {"0.5 eV": 8.1, "0.75 eV": 8.5, "1 eV": 13, "1.25 eV": 16, "1.5 eV": 11, "2 eV": 8.2, "3 eV": 4.3, "5 eV": 7.4}, "colour_CIELAB": {"L*": 61, "a*": 3, "b*": 10, "C*": 11}, "sunlight_absorbed_by_an_opaque_piece_percent": 66, "daylight_through_a_10_nm_film_percent": 53, "width_of_hyperbolic_range_eV": 0.0, "absorption_of_a_small_sphere_in_water_um2_per_um3": {"400 to 700 nm": 19, "700 to 1350 nm": 7.0}, "mean_interband_ε2_from_800_to_2500_nm": 12}, "structure": {"cell": {"a": 5.626, "c": 11.261}, "sites": [["Tl", "4a", 0, 0, 0], ["Cu", "4b", 0, 0, 0.5], ["S", "8d", 0.2966, 0.25, 0.125]], "relaxed_in": "r²SCAN", "starting_structure": "a measured one from the Crystallography Open Database"}, "ground_state": {"method": "r²SCAN", "program": "dft", "energy_above_hull_meV_per_atom": 1, "magnetic_order": "none"}, "notes_on_the_results": {"notes": ["In this method it is a semimetal, whose few free carriers depend on how the Fermi level is smeared. Their plasma energy comes out about 0.2 eV, which is too rough to count as a value, and the plasmon gets none either.", "Up to 8 eV, the mean ε₂ of the transitions between bands has local peaks of 17 at 1.2 eV, 8.9 at 4.3 eV and 7.2 at 7.3 eV. It is already over 1 at 0.3 eV, the lowest energy that is looked at, so no onset is given.", "At 633 nm, depending on the polarisation, it reflects 35% across c and 31% along c, a contrast of 4 points.", "Between 0.5 and 5 eV, a small sphere of it in water absorbs with its most prominent peak at 3.00 eV, where its cross-section for each volume is 26 μm² per μm³ and ε is 2.1 + 4.1i for the polarisation that absorbs most. By 5 eV that cross-section has risen further, to 39. The sphere's plasmon needs ε₁ near −3.5 and a small ε₂."]}, "run_times": {"this_property": ["r²SCAN single point with independent-particle optics (8 atoms, 392 k-points, 51 empty bands): 7.8 min on 4 vCPUs (AMD EPYC)."]}}